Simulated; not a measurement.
{"formula": "MnCoSb", "space_group": "Fm-3m", "property": "surface energy and work function", "of": {"face": "(1 1 1)", "terminations": ["4 Mn, with Co at 0.90 Å beneath it as cut", "Co, with 4 Sb at 0.75 Å beneath it as cut"]}, "method": {"name": "r²SCAN on a slab", "program": "dft", "known_error": "In our r²SCAN tests on four faces of Fe and Ni, work functions were 0.25 to 1.0 eV too low, and Fe's mean surface energy matched measurement; other magnets' are untested."}, "notes": ["The slab was started in the crystal's magnetic order, and no other was tried at the face.", "The surface stress is rough: in our test on one face of a metal, it went from 0.8 to 1.9 N/m with the mesh and the thickness.", "The moments are sizes, for each element's outermost atoms, however deep those lie. Each is within a sphere whose radius is about 0.4 of its atom's shortest bond, so a change in that bond at the face changes the value by that alone.", "The cut breaks 20.3 Mn–Sb (2.83 to 2.92 Å), 10.2 Mn–Co (2.55 Å) and 3.4 Co–Sb (2.58 Å) bonds per nm², for the two new faces together.", "The slab's two sides differ, so its energy and stress are their means, and any pair of numbers is in the order of the terminations.", "The slab is bare and stoichiometric. A learned potential (PET-OMat) chose its cut and starting positions, from which r²SCAN relaxed it, with its middle held. A reconstruction may have been missed, and no other thickness was tried.", "The values leave out spin–orbit coupling.", "The remaining notes are on the crystal's structure and ground state.", "r²SCAN can give a metal moments that are too large, or that the real one lacks, and can choose the wrong order.", "r²SCAN's large moments on Mn made several metals' volumes over 5% too large in our tests."], "structure": {"cell": {"a": 11.673}, "sites": [["Mn", "4a", 0, 0, 0], ["Mn", "4b", 0.5, 0.5, 0.5], ["Mn", "24d", 0, 0.25, 0.25], ["Co", "32f", 0.1222, 0.1222, 0.1222], ["Sb", "8c", 0.25, 0.25, 0.25], ["Sb", "24e", 0.2579, 0, 0]], "relaxed_in": "r²SCAN", "starting_structure": "a calculated one from the Open Quantum Materials Database", "slab": {"atoms": 48, "thickness_A": 13.5, "surface_cell": {"a": 8.25, "b": 8.25, "gamma": 120.0}}}, "values": {"mean_surface_energy_J_per_m2": 1.27, "work_function_eV": [3.68, 4.36], "mean_tensile_surface_stress_averaged_over_directions_N_per_m": 0.6, "outer_atoms_move_out_from_slab_middle_A": [{"Mn": -0.07}, {"Co": -0.17}], "moment_within_spheres_of_topmost_atoms_μB": [{"Mn": {"least": 4.01, "greatest": 4.42}, "Co": 1.03}, {"Mn": {"least": 3.24, "greatest": 3.78}, "Co": 1.81}], "their_moment_within_spheres_in_the_crystal_μB": [{"Mn": 3.83, "Co": 0.88}, {"Mn": {"least": 3.27, "greatest": 3.81}, "Co": 0.88}]}, "ground_state": {"method": "r²SCAN", "program": "dft", "energy_above_hull_meV_per_atom": 0, "magnetic_order": "ferrimagnetic"}, "notes_on_the_results": {"notes": ["Another cut of this face gives 1.33 J/m², as the mean of its two sides."]}, "run_times": {"this_property": ["The learned potential PET-OMat, first guess at the structure, which DFT may not use (24 atoms): 11 s on 4 vCPUs (Intel Xeon).", "The learned potential PET-OMat, screening and relaxations of candidate slabs, 3 runs (at most 96 atoms): from 75 s to 2.8 min (both of those: 1 face) on 16 vCPUs, summing to 6.0 min.", "r²SCAN relaxation in a fixed cell, 5 runs (spin-polarised, cell with vacuum): from 1.8 min (48 atoms, 25 k-points, 5 steps) to 7.6 min (72 atoms, 20 k-points, 6 steps) on 16 vCPUs (AMD EPYC), summing to 22 min.", "r²SCAN single point, 8 runs (spin-polarised): from 2.0 min (24 atoms, 490 k-points) to 4.5 min (72 atoms, 35 k-points, cell with vacuum) on 16 vCPUs (AMD EPYC), summing to 24 min.", "Together these used 14 vCPU-hours.", "These runs were for 5 cuts of its faces together."]}}